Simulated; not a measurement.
{"formula": "SiTe3", "space_group": "Pnma", "property": "surface energy and work function", "of": {"face": "(0 0 1)", "termination": "SiTe3, with SiTe3 at 1.30 Å beneath it as cut"}, "method": {"name": "r²SCAN+rVV10 on a slab", "program": "dft", "known_error": "In our r²SCAN tests, work functions were 0.2 eV too low on average and up to 0.7 (37 faces of 16 crystals), and five elements' mean surface energies within 21% of measurement; compounds' are untested."}, "notes": ["The surface stress is rough: in our test on one face of a metal, it went from 0.8 to 1.9 N/m with the mesh and the thickness.", "The cut breaks 2.7 Si–Te (2.52 Å) bonds per nm², for the two new faces together.", "The slab is bare and stoichiometric. A learned potential (PET-OMat) chose its cut and starting positions, from which r²SCAN+rVV10 relaxed it. A reconstruction may have been missed, and no other thickness was tried.", "The values leave out spin–orbit coupling."], "caution": "Some of these results are doubtful; see the notes after them.", "values": {"surface_energy_J_per_m2": 0.33, "work_function_eV": 5.0, "tensile_surface_stress_averaged_over_directions_N_per_m": 0.0, "outer_atoms_move_out_from_slab_middle_A": {"Te": {"least": -0.14, "greatest": 0.48}, "Si": -0.58}}, "structure": {"cell": {"a": 6.456, "b": 11.274, "c": 7.327}, "sites": [["Si", "4c", 0.0143, 0.25, 0.0864], ["Te", "4c", 0.1206, 0.25, 0.4176], ["Te", "8d", 0.1395, 0.0719, 0.9069]], "relaxed_in": "r²SCAN+rVV10", "starting_structure": "a calculated one from the Alexandria database", "slab": {"atoms": 32, "thickness_A": 14.7, "surface_cell": {"a": 6.46, "b": 11.27, "gamma": 90.0}}}, "ground_state": {"method": "r²SCAN+rVV10", "program": "dft", "energy_above_hull_meV_per_atom": 73, "magnetic_order": "none"}, "notes_on_the_results": {"notes": ["The slab has a gap of 0.14 eV, at whose middle the Fermi level is taken.", "The atoms of so soft a crystal can stay where the learned potential left them, with forces under the limit, so the outer atoms' moves are unsure.", "Another cut of this face gives 0.39 J/m².", "The remaining notes are on the crystal's structure and ground state.", "The ground state's bands, in r²SCAN+rVV10, touch or overlap only slightly, and that functional can close a real gap."]}, "run_times": {"this_property": ["The learned potential PET-OMat, first guess at the structure, which DFT may not use (16 atoms): 8 s on 4 vCPUs (AMD EPYC).", "The learned potential PET-OMat, screening and relaxations of candidate slabs, 3 runs (at most 128 atoms): from 2.5 min (1 face) to 15 min (13 faces) on 16 vCPUs (AMD EPYC), summing to 23 min.", "r²SCAN+rVV10 relaxation in a fixed cell, 4 runs (cell with vacuum): from 38 s (16 atoms, 30 k-points, 8 steps) to 1.8 min (32 atoms, 24 k-points, 9 steps) on 16 vCPUs (AMD EPYC), summing to 5.2 min.", "r²SCAN+rVV10 single point, 7 runs: from 24 s (16 atoms, 405 k-points) to 49 s (32 atoms, 45 k-points, cell with vacuum) on 16 vCPUs (AMD EPYC), summing to 4.0 min.", "r²SCAN+rVV10 single point with band energies, 3 runs (cell with vacuum): from 33 s (16 atoms, 72 k-points, bands at 16 k-points) to 67 s (32 atoms, 45 k-points, bands at 14 k-points) on 16 vCPUs (AMD EPYC), summing to 2.5 min.", "Together these used 9.1 vCPU-hours.", "These runs were for 4 cuts of its faces together."]}}